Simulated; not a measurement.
{"formula": "Ag2RhBr6", "space_group": "P-31m", "property": "band gap", "method": {"name": "HSE06, without phonons or spin–orbit coupling", "program": "dft", "known_error": "In our tests HSE06 and r²SCAN disagreed on which magnets are half-metals, as on Co₂MnSi and Co₂FeSi, and we have no test of one spin's gap against measurement."}, "notes": ["HSE06 exaggerates a metal's splitting of the spins, and can make a half-metal of one that really has no such gap, or no moments.", "The calculation keeps the crystal's symmetry, so it could miss a gap that needs orbitals or charges to order, or atoms to pair.", "The remaining notes are on the crystal's structure and ground state.", "Without a U, r²SCAN+rVV10 can turn an insulating oxide or halide with moments into a metal.", "r²SCAN+rVV10 can give a metal moments that are too large, or that the real one lacks, and can choose the wrong order."], "caution": "The crystal's structure or ground state is in some doubt; see the notes after the results.", "values": {"band_gap_eV": 0.0, "gap_of_one_spin_eV": 2.39, "sizes_of_the_largest_moments_within_atomic_spheres_μB": {"Ag": 0.13}}, "structure": {"cell": {"a": 6.761, "c": 6.028}, "sites": [["Ag", "2c", "1/3", "2/3", 0], ["Rh", "1a", 0, 0, 0], ["Br", "6k", 0.2984, 0, 0.2417]], "relaxed_in": "r²SCAN+rVV10", "starting_structure": "a calculated one, made by putting other elements into a structure from the Materials Project or the Crystallography Open Database and relaxing it with the learned potential PET-OMat"}, "ground_state": {"method": "r²SCAN+rVV10", "program": "dft", "energy_above_hull_meV_per_atom": 26, "band_gap_eV": 0.0, "magnetic_order": "ferromagnetic", "kind_of_order_is_decided_in_this_method": false}, "notes_on_the_results": {"notes": ["It is a half-metal in HSE06: the majority spin has a gap of 2.39 eV, with the Fermi level about 0.2 eV above the gap's lower edge.", "In r²SCAN+rVV10 it isn't a half-metal.", "The remaining notes are on the crystal's structure and ground state.", "The magnetic order is undecided, since the lowest states are too close to rank with confidence."]}, "run_times": {"this_property": ["HSE06 single point with band energies (9 atoms, 80 k-points, bands at 5 k-points, spin-polarised): 55 s on 16 vCPUs (Intel Xeon).", "PBEsol+U single point (9 atoms, 12 k-points, spin-polarised): 9 s on 4 vCPUs (Intel Xeon).", "HSE06 single point (9 atoms, 80 k-points, spin-polarised): 40 s on 16 vCPUs (Intel Xeon).", "Together these used 26 vCPU-minutes."]}}